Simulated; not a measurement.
{"formula": "NaMn2MoF8", "space_group": "Cmmm", "property": "relaxed structure and formation energy", "method": {"name": "r²SCAN+U (U = 1.7 eV on Mn and 2.7 eV on Mo)", "program": "dft", "known_error": "On oxides and halides with a U in our tests, it missed measured formation enthalpies by 0.03 eV per atom and volumes by 1% on average. Its competing phases and elements may have used any of our builds. Put on one zero, their energies agreed within 0.13 meV per atom in nine of ten, but about one magnetic run in fifty ended in another state."}, "notes": ["A learned potential took the relaxation's first steps, and DFT finished it. No distortion of lower symmetry was looked for, except any that an order of spins or orbitals brings, so the crystal may be unstable against one.", "The hull is built from a list of measured and predicted phases of these elements, in the same method. Most of those were relaxed by a learned potential and then loosely by DFT, which in a few left the potential's cell as it was.", "The energies of the metals with a U, and of O₂, F₂ and Cl₂, each have a shift that is fitted to measured formation enthalpies.", "In our tests on fluorides of Cr and Co, the method favoured the metal's higher valence by about 0.2 eV per metal atom, which bears on the energy above the hull.", "A label such as F1 counts that element's sites, in the structure's order.", "The formation energy is relative to bcc Na, Mn's fitted energy, Mo's fitted energy and F₂'s fitted energy.", "Our list of phases has no other structure of this formula, so none was compared.", "The gap in r²SCAN+U may be too narrow, but a U on Mo or W can also open a gap in a crystal that is really a metal.", "r²SCAN+U can choose the wrong magnetic order, or give one to a crystal that really has none."], "caution": "Some of these results are doubtful; see the notes after them.", "values": {"formation_energy_eV_per_atom": -2.918, "energy_above_hull_meV_per_atom": 4, "band_gap_eV": 3.96, "gap_is_direct": false, "least_direct_gap_eV": 3.99, "density_g_per_cm3": 3.88, "volume_Å3_per_atom": 13.58, "magnetic_order": "ferrimagnetic", "kind_of_order_is_decided_in_this_method": true, "net_moment_μB_per_formula_unit": 7.0, "dimensions_of_bonding": 3, "is_polar": false, "nearest_neighbours_Å": {"Mo–F": 2.06, "Mn–F": 2.08, "Na–F": 2.18}, "neighbours": {"Na": "6 F (2 at 2.18 and 4 at 2.30 Å) [NaF₆ octahedron, angles 74 to 106°]", "Mn": "6 F (2 at 2.08, 2 at 2.10 and 2 at 2.22 Å) [MnF₆ octahedron, angles 77 to 103°]", "Mo": "6 F (4 at 2.06 and 2 at 2.10 Å) [MoF₆ octahedron, angles 85 to 95°]", "F1": "2 Mn at 2.08 Å and 1 Na at 2.18 Å", "F2": "1 Mo at 2.10 Å and 2 Mn at 2.22 Å", "F3": "1 Mo at 2.06 Å, 1 Mn at 2.10 Å and 1 Na at 2.30 Å"}, "shortest_distances_of_other_pairs_Å": {"Mn–Mn": 3.24, "Na–Mo": 3.36, "Na–Mn": 3.84, "Mn–Mo": 3.89}, "lowest_mixture_of_other_formulas": [{"formula": "MnF2", "space_group": "P4_2/mnm", "share_of_atoms": 0.5, "formation_energy_eV_per_atom": -2.953, "structure_is_from": "the Materials Project"}, {"formula": "NaMoF4", "space_group": "P2_1/c", "share_of_atoms": 0.5, "formation_energy_eV_per_atom": -2.89, "structure_is_by_analogy": true}], "energy_above_that_mixture_meV_per_atom": 4}, "structure": {"cell": {"a": 6.963, "b": 6.97, "c": 6.714}, "sites": [["Na", "2a", 0, 0, 0], ["Mn", "4l", 0, 0.5, 0.241], ["Mo", "2d", 0, 0, 0.5], ["F", "4g", 0.313, 0, 0], ["F", "4h", 0.301, 0, 0.5], ["F", "8n", 0, 0.1998, 0.2736]], "relaxed_in": "r²SCAN+U (U = 1.7 eV on Mn and 2.7 eV on Mo)", "before_relaxation": {"source": "a calculated one from the Alexandria database", "space_group": "Cmmm", "cell": {"a": 7.092, "b": 7.1, "c": 6.806}, "sites": [["Na", "2a", 0, 0, 0], ["Mn", "4l", 0, 0.5, 0.241], ["Mo", "2d", 0, 0, 0.5], ["F", "4g", 0.3142, 0, 0], ["F", "4h", 0.3012, 0, 0.5], ["F", "8n", 0, 0.2009, 0.2738]]}}, "notes_on_the_results": {"notes": ["Through its 6 F, Na shares edges with 2 Mo, and corners with 8 Mn. Through its 6 F, Mn shares edges with 2 Mn, and corners with 4 Na and 4 Mo. Through its 6 F, Mo shares edges with 2 Na, and corners with 8 Mn.", "The relaxed crystal is itself among the listed phases, one from Alexandria.", "In rougher runs, whose k-points may differ, another magnetic order lies only 1.3 meV per Mn or Mo atom above the one that is given, and has a gap in r²SCAN+U that is about 0.3 eV wider.", "Occupations of the d shells' natural orbitals, out of 1 for each spin, with U = 1.7 eV on Mn and 2.7 eV on Mo: Mn, majority 1.00 × 3, 0.99 × 2 and minority 0.07 × 2, 0.03, 0.02 × 2; Mo, majority 0.99, 0.98 × 2, 0.22, 0.21 and minority 0.21, 0.20, 0.09 × 2, 0.08.", "The band gap is indirect, from the zone-boundary point k = (0.5, 0.5, 0) to Γ. Both edges of the gap belong to the majority spin. The least direct gap within one spin lies at Γ. Here k is in the reciprocal axes of the conventional cell."]}, "run_times": {"relaxation_and_ground_state": ["The learned potential PET-OMat, first guess at the structure, which DFT may not use (12 atoms): 9 s on 4 vCPUs (Intel Xeon).", "r²SCAN+U single point, 16 runs (spin-polarised): from 15 s (12 atoms, 72 k-points, light settings) to 47 s (12 atoms, 256 k-points) on 4 vCPUs (Intel Xeon), summing to 7.9 min.", "r²SCAN+U single point, 3 runs (24 atoms, spin-polarised): from 6 s to 18 s (both of those: 32 k-points, light settings) on 16 vCPUs (Intel Xeon), summing to 36 s.", "r²SCAN+U relaxation (12 atoms, 72 k-points, spin-polarised, 6 steps): 17 s on 16 vCPUs (Intel Xeon).", "r²SCAN+U single point with band energies, 2 runs (12 atoms, 256 k-points, spin-polarised): 21 s (bands at 18 k-points) and 22 s (bands at 79 k-points) on 16 vCPUs (Intel Xeon).", "Together these used 58 vCPU-minutes."]}}